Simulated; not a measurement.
{"property": "adsorption energy", "adsorbate": "Ge(NMe2)4", "adsorbate_name": "tetrakis(dimethylamino)germane", "adsorbate_formula": "C8H24GeN4", "surface": "bare Cu(111)", "series": ["Adsorption of compounds of Ge on bare Cu(111), changing the ligands", "Adsorption of the compounds M(NMe2)4 on bare Cu(111), changing the central atom M"], "definition": "The energy of the slab with one adsorbate, less those of the relaxed clean slab and the free adsorbate, so that a negative one means binding. It has no zero-point, thermal or spin–orbit term.", "method": "Plane-wave PAW DFT, with a dipole correction and Gaussian smearing of 0.2 eV, extrapolated to none. r²SCAN+rVV10 relaxed the slabs at a cutoff of 570 eV with a shifted 2×2 mesh, and their energies are single points with a shifted 4×4 mesh. rev-vdW-DF2 and vdW-DF2 each relaxed the lowest structure and its references again, with no search of its own (so a looser form may be lower in it) and with the slab scaled to its own lattice, at 510 eV (570 for vdW-DF2). The free adsorbate is in a box, at Γ with 0.01 eV of smearing, relaxed from a conformer that the learned potential OrbMol chose. The DFT code's cutoffs are the middle of a smooth edge, and its single points have its search for lower electronic states. The slab's runs have no spin.", "slab": "The slab was cut from the bulk crystal, with 4 atomic layers. The lowest 2 are held at the bulk's places. Its cell has 64 Cu, and one adsorbate on one side, which is 1.14 per nm².", "search": "The learned potential PET-MAD with D3 and another learned potential proposed poses from 240 starts and 48 further moves. DFT took a few steps in 10 trials, and went on to relax 4. The search was for the whole molecule, and didn't look for its reactions, whose products may lie much lower. Starts were put in contact, so a barrier may lie between the gas and a structure here.", "known_errors": "Against 16 measured energies of NH₃ and small organic molecules on Cu, Ag, Au and Pt, r²SCAN+rVV10 failed our check. It missed them by 0.22 eV on average (31% of their mean), always binding too strongly, and changes between like cases by 0.22 eV (42%). The other methods' errors in the energies were 11% in rev-vdW-DF2, 34% in vdW-DF2 and 55% in RPBE (4 cases). None of those adsorbates had Ge. Against the RPA on its own structures, on Cu, Ru, Mo and TiN, r²SCAN+rVV10 bound molecules more strongly by 0.42 eV on average (44%, in 38 cases), and atoms and radicals by 0.45 eV (12%, in 17). rev-vdW-DF2 did so by 21% and 13%. In 70 random cases, two searches that were at least as thorough as this one differed by over 0.05 eV in five (by up to 1.2 eV, or about 50%), and in a sixth only one of them found a minimum with the molecule whole. So a lower structure is missed in a few per cent or more. In 25 cases, 1.3 to 2 times the area moved the energy by 0.02 eV on average (1%), and 0.19 at most. On ten metallic faces two more held layers moved CO's and O's energies by 0.06 eV on average (2%), and by 0.13 at most.", "adsorption_energy_eV": {"r²SCAN+rVV10": -1.19, "rev-vdW-DF2": -0.84, "vdW-DF2": -0.68}, "agreement": "The 3 functionals agree on the sign. They span 0.51 eV, or 43% of r²SCAN+rVV10's value.", "log10_of_the_desorption_rate_per_s": {"about": "Only an estimate, which takes the binding energy for the barrier. Its prefactor of 1e16 per second is assumed, and could be off by two or three powers of ten. Each 0.1 eV of error in the energy is about another, and r²SCAN+rVV10 mostly binds too strongly, so the true rate is probably higher, and may lie outside the range. A reaction may come first.", "150 °C": {"r²SCAN+rVV10": 2, "range_over_the_functionals": [2, 8]}, "300 °C": {"r²SCAN+rVV10": 6, "range_over_the_functionals": [6, 10]}}, "in_r²SCAN+rVV10": {"geometry": {"about": "A bond here is a distance within 0.4 Å of the sum of two covalent radii, or 0.3 Å with H.", "binding": "1 of its N is bonded to 1 Cu of the surface.", "bonds_to_the_surface": {"adsorbate N (which had bonds to 2 C and 1 Ge) to surface Cu": {"ang": [2.29], "bond_index_ICOBI": [0.14]}}, "height_of_its_lowest_N_over_the_outermost_Cu_ang": 2.51, "its_most_changed_bonds_free_and_adsorbed_ang": {"Ge–N": [[1.826, 1.903], [1.826, 1.887], [1.826, 1.843], [1.826, 1.818]], "C–N": [[1.447, 1.481], [1.446, 1.48], [1.446, 1.475], [1.447, 1.47]], "C–H": [[1.097, 1.085], [1.09, 1.101], [1.09, 1.101], [1.098, 1.088]]}, "angles_free_and_adsorbed_deg": {"at its bonded N": [[113.3, 119.0, 121.8], [106.1, 106.5, 109.8]]}, "largest_move_in_the_slab_but_for_H_ang": {"Cu": 0.25}, "shortest_distance_to_its_periodic_images_ang": 2.96}, "parts_of_the_energy_eV": {"straining_the_slab": 0.22, "straining_the_adsorbate": 0.63, "between_its_periodic_images_without_the_slab": -0.06, "joining_the_two_in_those_shapes": -1.98}, "rVV10's_term_within_the_whole_eV": -0.99, "bader_charges_e": {"net_on_the_adsorbate's_atoms": -0.01, "at_its_closest_bonds_before_and_after": {"adsorbate N (which had bonds to 2 C and 1 Ge)": [-1.28, -1.17], "surface Cu": [-0.03, 0.13]}}, "dipole_of_the_free_adsorbate_debye": 0.0, "work_function_clean_and_covered_eV": [4.93, 2.97], "d_band_centre_of_the_clean_site_from_the_fermi_level_eV": {"Cu": -2.6}, "other_relaxed_structures": [{"binding": "Its N is near enough to the surface's Cu for a long or partial bond.", "closest_bonds": ["adsorbate N (which had bonds to 2 C and 1 Ge) to surface Cu, 2.66 Å"], "energy_from_the_same_zero_eV": -1.14}], "structure": {"about": "In Å, from the slab's nearest atom, with z along the outward normal.", "cell_ang": [[10.07, 0.0, 0.0], [-5.035, 8.721, 0.0], [0.0, 0.0, 27.0]], "adsorbate": ["Ge -1.30 -0.33 3.31", "C -3.93 -0.78 2.72", "N -2.86 0.17 2.37", "C -3.36 1.52 2.66", "H -3.65 -1.80 2.44", "H -4.20 -0.74 3.78", "H -4.83 -0.52 2.13", "H -3.68 1.63 3.70", "H -2.62 2.28 2.41", "H -4.24 1.71 2.02", "C -0.36 -0.15 5.98", "N -1.20 0.47 4.97", "C -1.38 1.88 5.25", "H -0.15 -1.19 5.73", "H 0.60 0.38 6.09", "H -0.86 -0.12 6.96", "H -2.03 2.02 6.13", "H -0.42 2.37 5.47", "H -1.83 2.41 4.42", "C -2.17 -2.56 4.81", "N -1.31 -2.10 3.74", "C -1.00 -3.16 2.81", "H -2.47 -1.74 5.46", "H -1.65 -3.31 5.42", "H -3.08 -3.04 4.42", "H -0.42 -3.95 3.30", "H -1.90 -3.62 2.38", "H -0.41 -2.79 1.96", "C 0.54 1.53 2.59", "N 0.23 0.12 2.27", "C 1.39 -0.67 2.72", "H 1.41 1.85 2.00", "H -0.30 2.19 2.32", "H 0.78 1.67 3.66", "H 1.28 -1.72 2.47", "H 2.29 -0.30 2.21", "H 1.55 -0.58 3.81"], "nearest_atoms_of_the_slab": ["Cu 0.00 0.00 0.00", "Cu 1.26 2.21 -0.29", "Cu -3.80 2.21 -0.29", "Cu -2.55 0.01 -0.04", "Cu -1.27 -2.17 -0.27", "Cu -5.07 0.01 -0.29", "Cu 2.53 0.01 -0.28", "Cu -3.80 -2.18 -0.27", "Cu -0.01 -4.35 -0.28", "Cu -1.27 2.22 -0.27", "Cu 1.26 -2.19 -0.28", "Cu -2.53 -4.35 -0.26", "Cu -6.31 2.19 -0.26", "Cu -6.31 -2.18 -0.26", "Cu -2.53 4.38 -0.25", "Cu -0.01 4.38 -0.25"]}}, "as_the_other_functionals_relaxed_it": {"rev-vdW-DF2": {"lattice_longer_by_percent": 1.3, "bond_from_its_N_to_Cu_ang": 2.37}, "vdW-DF2": {"lattice_longer_by_percent": 5.4, "binding": "No atom of it is within bonding distance of the surface, and it has no ordinary hydrogen bond.", "distance_from_its_H_to_Cu_ang": 2.59}}, "orbital_levels_from_the_vacuum_eV": {"about": "An empty level within 1.2 eV of the vacuum is left out.", "r²SCAN+rVV10": {"free_adsorbate": {"highest_filled": -4.83}}}, "runs_below": "They are those on the slab with its adsorbate, and any that ran out of memory. The references' had like inputs, and are left out with their warnings. The first steps were stopped after six on purpose, which the DFT code can call a failure.", "run_times": ["relaxations with a learned potential, and not DFT (101 atoms): 43 s on one shared H100.", "search for poses with the learned potential PET-MAD-S 1.6.0 and D3 (101 atoms): 1,267 s on 16 vCPUs (Intel Xeon).", "r²SCAN+rVV10 first steps from several poses in the DFT code, 3 runs (101 atoms): 501 to 1,148 s each on 8 vCPUs (AMD EPYC).", "r²SCAN+rVV10 relaxation, 4 runs (101 atoms): 263 to 636 s each on 8 vCPUs (AMD EPYC, Intel Xeon).", "r²SCAN+rVV10 single point, 2 runs (101 atoms): 458 to 1,080 s each on 16 vCPUs (Intel Xeon).", "rev-vdW-DF2 relaxation (101 atoms): 421 s on 8 vCPUs (AMD EPYC).", "rev-vdW-DF2 single point (101 atoms): 111 s on 16 vCPUs (AMD EPYC).", "vdW-DF2 relaxation (101 atoms): 922 s on 8 vCPUs (AMD EPYC).", "vdW-DF2 single point (101 atoms): 123 s on 16 vCPUs (AMD EPYC)."]}